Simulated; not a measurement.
{"formula": "Cu2CdGeSe2S2", "space_group": "C2", "property": "point defect", "of": {"defect": "interstitial H"}, "method": {"name": "HSE06 supercell at one k-point, with the atoms held where r²SCAN left them after a search in PBEsol, and corrected for its size", "program": "VASP 6.6.1, with our DFT code for the band gap and the permittivities, our DFT code for the step to the valence-band top, and pydefect 0.10.1 for the correction", "known_error": "Hydrogen's levels were 0.09 eV from measured ones on average in eight semiconductors. Any check of this hybrid's levels against measurement, here or in the notes, used r²SCAN's step from the supercell's highest filled level to the valence-band top. None was repeated with the hybrid's own step, which is used here. That step is calculated in our DFT code, and is taken to be the same in VASP."}, "notes": ["Only its likeliest places were calculated, so a lower one may have been missed. Only the nearest neighbours are listed, so longer bonds may be left out.", "The remaining notes are on the crystal's structure and ground state.", "r²SCAN puts Cu's and Ag's filled d levels too high, so such a compound's gap is typically 0.6 to 1.1 eV too narrow, and can close."], "caution": "Some of these results are doubtful; see the notes after them.", "structure": {"cell": {"a": 12.092, "b": 5.626, "c": 5.64, "beta": 117.02}, "sites": [["Cu", "4c", 0.2505, 0, 0.2798], ["Cd", "2a", 0, 0.4955, 0], ["Ge", "2b", 0, 0.015, 0.5], ["Se", "4c", 0.1381, 0.7775, 0.8663], ["S", "4c", 0.1313, 0.2344, 0.4021]], "relaxed_in": "r²SCAN", "starting_structure": "a calculated one from the Open Quantum Materials Database"}, "values": {"host_band_gap_eV": 1.2, "stable_charges": [1, -1], "further_charges_may_be_stable": true, "transition_levels": [{"charges": "+1/-1", "above_valence_band_eV": 1.11, "below_conduction_band_eV": 0.09}]}, "ground_state": {"method": "r²SCAN", "program": "our DFT code", "energy_above_hull_meV_per_atom": 12, "magnetic_order": "none"}, "notes_on_the_results": {"notes": ["Charges from +1 to −1 were calculated, in a supercell of 48 atoms whose images lie 10.4 Å apart. There, at one mean-value k-point, away from Γ, VASP relaxed twelve defect structures with PBEsol, and then, with r²SCAN, the best at each charge that the defect held. A relaxation stops, often at its first step in the second functional, once it is predicted to gain under 4 meV more in the first or 8 meV in the second, and that gain is counted. One that runs out of steps may have up to 50 meV left. The size correction (after Kumagai and Oba) uses a static permittivity of 11.2 to 11.5 by axis, from our DFT code's perturbation theory with r²SCAN. That functional gives this crystal a direct gap of only 0.44 eV, so the permittivity is a rough one, from a coarse k-mesh that avoids the points of high symmetry.", "VASP then ran HSE06 on three of the defect's structures and on the perfect cell, with the atoms held. Those are the states that were stable in r²SCAN or might become so, and the hybrid hasn't tested any other charge. The valence-band top is the perfect cell's highest level, moved by HSE06's own step from its k-point to the true top, and the gap of 1.2 eV is HSE06's by our DFT code. The step from the perfect cell's highest filled level to the valence-band top is 0.22 eV, by two HSE06 runs in our DFT code on r²SCAN's structures: the perfect supercell at its one k-point, and the crystal's own cell on a k-mesh. Having only one k-point shifts that level, usually downwards through the exact exchange, and counting the step from it cancels that error.", "As the Fermi level rises through the gap, the defect's charge goes from +1 to −1. (+1/−1) lies 1.11 eV above the valence-band top and 0.09 eV below the conduction-band bottom. It takes more than one electron at once, but there the charge 0 lies 0.08 eV higher by a hydrogen-like estimate, so near that a negative U isn't shown.", "Counting from the valence-band top, the study from r²SCAN's energies, in the same gap, has (+1/−1) at 1.08 eV.", "At a charge of +1, it has 1 S at 1.39 Å, and one Cu atom has moved 0.7 Å away from it. At a charge of −1, it has 1 Ge at 1.55 Å.", "The level (+1/−1) lies so near the conduction-band bottom that the charge −1 may not be stable."]}, "run_times": {"this_property": ["Our DFT code, r²SCAN single point (8 atoms, 60 k-points): 11 s on 4 vCPUs (Intel Xeon 6975P-C).", "Our DFT code, HSE06 single point with band energies (8 atoms, 5×5×5 k-mesh, bands at 2 k-points): 2.0 min on 16 vCPUs (AMD EPYC).", "Our DFT code, r²SCAN single point with band energies (8 atoms, 5×5×5 k-mesh, bands at 4 k-points): 14 s on 4 vCPUs (AMD EPYC).", "Our DFT code, r²SCAN DFPT permittivity and Born charges with their ground state (8 atoms, 48 k-points): 1.8 min on 16 vCPUs (AMD EPYC).", "Our DFT code, r²SCAN DFPT Γ-point phonons with their ground state (8 atoms, 48 k-points): 12 min on 16 vCPUs (AMD EPYC).", "pydefect, finite-size charge corrections, 15 runs: 2 s each on 4 vCPUs, summing to 30 s.", "Our DFT code, HSE06 single point of the perfect supercell for the step to the valence-band top (48 atoms, 1 k-point): 12 s on 16 vCPUs (Intel Xeon).", "Our DFT code, HSE06 single point with band edges for the step to the valence-band top (8 atoms, 125 k-points): 17 s on 16 vCPUs (Intel Xeon).", "Its runs, timed or not, include those on the perfect crystal, and the semilocal search for the defect's structures."]}}